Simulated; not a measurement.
{"conductor": "TiN (rock salt)", "boundary": "Σ53 (6-41)[11-2] symmetric tilt boundary", "disorientation_deg": 27.5, "series": ["The resistance of grain boundaries in TiN (rock salt): symmetric tilt about [11-2]", "The resistance of the Σ53 (6-41)[11-2] symmetric tilt boundary in cubic conductors"], "method": "Landauer transmission at zero bias between two semi-infinite perfect crystals, from plane-wave PAW DFT in our DFT code, in r²SCAN, PBEsol and LAK (the meta-GGA of Lebeda, Aschebrock and Kümmel), all on one structure. The junction's potential comes from a slab of 332 atoms, with about 15 Å or more of each crystal, k-points that span 57 Å or more, Fermi–Dirac occupations at 300 K and no search for lower electronic states. Each crystal's potential comes from a bulk run of its own. The plane waves fade out smoothly around 510 eV in r²SCAN, 480 eV in PBEsol and 570 eV in LAK. The conductance per area, G, is averaged over the electrons' energies at 300 K, with the atoms at rest, and is summed over 254 inequivalent k-points in r²SCAN, which the program refined. With G₁ and G₂ the perfect crystals' ballistic conductances, the specific resistance is 1/G − (1/G₁ + 1/G₂)/2, a formula that takes the arriving electrons' directions to be randomised. 1 fΩ m² is 10⁻¹⁵ Ω m². In r²SCAN, PBEsol and LAK we left out the program's second self-consistent run, at 300 K and on refined k-points.", "structure_found_by": "The clean boundary is flat, ordered and at 0 K. 596 trials on interatomic potentials, ranked by the learned potential PET-MAD, proposed its forms, at the crystal's own composition. r²SCAN relaxed the best in a periodic bicrystal, whose boundaries are about 12 Å apart, and this is the lowest that ended soundly, or the simplest that ties with it. It was then set between two perfect crystals at r²SCAN's lattice, which were held at the offset of that bicrystal's grains, and r²SCAN relaxed the 19 Å between them again, in a slab with about 7 Å or more of each.", "tests": "On 15 ordered grain boundaries in 11 conductors, 25 Å of each crystal in the slab changed the resistance by at most 0.5%. Relaxing a region about 10 Å thicker around each of those boundaries changed its resistance by at most 2%. As a second code, SIESTA with TBtrans repeated 200 of our smaller ordered boundaries in PBEsol, on the same structures and by the same formula. Of those, 95 had a guest, and 183 were drawn at random. It gave no result on 2 more. Our DFT code's whole resistance differed from SIESTA's by a median 1.3%, and by at most 20%.", "lab_check": "We found no usable measurement of the resistance of a boundary or fault in such a compound. On elemental metals' clean boundaries this method missed its lab check, as in earlier studies, since real polycrystals resisted up to several times as much.", "doubts": ["Some of these results are doubtful; see the notes after them."], "results": {"r²SCAN": {"specific_resistance_fOhm_m2": 0.994, "conductance_per_fOhm_m2": 0.5591, "perfect_crystal's_ballistic_conductance_per_fOhm_m2": 1.26, "percent_of_channels_reflected": 55.6, "program's_estimate_of_the_k_sum's_error_in_the_conductance_percent": 0.6}, "PBEsol": {"specific_resistance_fOhm_m2": 0.98, "conductance_per_fOhm_m2": 0.5631, "perfect_crystal's_ballistic_conductance_per_fOhm_m2": 1.26, "percent_of_channels_reflected": 55.2, "program's_estimate_of_the_k_sum's_error_in_the_conductance_percent": 0.6}, "LAK": {"specific_resistance_fOhm_m2": 0.988, "conductance_per_fOhm_m2": 0.5613, "perfect_crystal's_ballistic_conductance_per_fOhm_m2": 1.26, "percent_of_channels_reflected": 55.5, "program's_estimate_of_the_k_sum's_error_in_the_conductance_percent": 0.6}}, "range_across_methods_as_percent_of_their_mean": 1.4, "resistivity_that_one_such_boundary_across_a_line_every_10_nm_would_add_uOhm_cm": {"r²SCAN": 9.94, "PBEsol": 9.8, "LAK": 9.88}, "copper_calculated_likewise": {"boundary": "Σ5 (210)[001] symmetric tilt boundary", "specific_resistance_fOhm_m2": {"r²SCAN": 0.142, "PBEsol": 0.14, "LAK": 0.146}, "this_boundary's_over_that": {"r²SCAN": 7.0, "PBEsol": 7.0, "LAK": 6.8}}, "the_boundary": {"about": "In r²SCAN, for the clean boundary in the periodic bicrystal. A bond joins unlike atoms within 2.64 Å. An atom is disturbed if its neighbours lie, as a root mean square, over a tenth of the shortest bond from their places in either grain.", "lattice_constants_A": [4.232, 4.232, 4.232], "energy_J_m2": 2.409, "excess_volume_A3_per_A2": 0.53, "repeat's_area_A2": 65.2, "the_boundary's_plane_is": "a glide plane", "disturbed_atoms_per_nm2": 55.2, "net_bonds_missing_per_nm2": 15.3, "shortest_distances_A": {"bicrystal": {"N–N": 2.64, "N–Ti": 1.91, "Ti–Ti": 2.74}, "bulk": {"N–N": 2.99, "N–Ti": 2.12, "Ti–Ti": 2.99}}}, "its_electrons": {"method": "r²SCAN", "percent_reflected_at_0.15_eV_below_the_Fermi_level_at_it_and_0.15_eV_above": [57, 56, 54], "least_and_most_Bader_charge_e": {"between_the_crystals": {"N": [-1.85, -1.53], "Ti": [1.43, 1.91]}, "in_the_lower_crystal": {"N": -1.83, "Ti": 1.83}}}, "structure": {"repeat_in_the_plane_A": [[5.1833, 0.0, 0.0], [-1.7278, 12.5784, 0.0]], "lower_crystal": {"fills_the_heights_below_A": 3.169, "vectors_A": [[5.1833, 0.0, 0.0], [-1.7278, 12.5784, 0.0], [-0.8639, -5.1026, 0.2907]], "atoms_A": [["Ti", 3.024, 2.729, 5.349], ["N", 3.024, 6.289, 6.221]]}, "atoms_between_A": [["N", 3.023, 7.002, 3.316], ["Ti", 3.891, 0.716, 3.317], ["N", 2.161, 1.901, 3.603], ["Ti", 1.299, 8.192, 3.616], ["N", -0.431, 9.371, 3.893], ["Ti", 0.427, 3.085, 3.883], ["N", 3.886, 4.277, 4.183], ["Ti", 3.026, 10.559, 4.173], ["N", 1.298, 11.749, 4.472], ["Ti", 2.156, 5.46, 4.477], ["N", 0.436, 6.649, 4.769], ["Ti", 1.292, 0.357, 4.75], ["N", 4.755, 1.55, 5.054], ["Ti", 3.89, 7.826, 5.061], ["N", 2.166, 9.021, 5.356], ["Ti", 3.025, 2.736, 5.35], ["N", 1.296, 3.927, 5.643], ["Ti", 0.433, 10.201, 5.638], ["N", -1.29, 11.396, 5.924], ["Ti", -0.435, 5.111, 5.921], ["N", 3.029, 6.298, 6.232], ["Ti", 3.892, 0.0, 6.2], ["N", 2.16, 1.192, 6.499], ["Ti", 1.297, 7.468, 6.51], ["Ti", 0.431, 2.389, 6.8], ["N", -0.424, 8.657, 6.812], ["N", 3.872, 3.552, 7.072], ["Ti", 3.043, 9.853, 7.092], ["N", 1.295, 11.026, 7.356], ["Ti", 2.173, 4.776, 7.4], ["Ti", -0.421, 12.243, 7.663], ["N", 0.43, 5.939, 7.7], ["N", 4.751, 0.845, 7.956], ["Ti", 3.89, 7.138, 7.989], ["Ti", 3.01, 2.009, 8.271], ["N", 2.172, 8.292, 8.288], ["N", 1.289, 3.199, 8.535], ["Ti", 0.474, 9.46, 8.575], ["N", -1.283, 10.665, 8.793], ["Ti", -0.45, 4.347, 8.801], ["Ti", 2.136, 11.88, 9.062], ["N", 3.019, 5.602, 9.143], ["N", 2.176, 0.519, 9.441], ["Ti", 1.255, 6.755, 9.548], ["Ti", 0.422, 1.632, 9.763], ["N", -0.396, 7.957, 9.812], ["N", 3.884, 2.823, 10.013], ["Ti", 3.095, 9.111, 10.045], ["N", 1.321, 10.305, 10.252], ["Ti", 2.129, 4.07, 10.265], ["Ti", -0.46, 11.547, 10.42], ["N", 0.39, 5.204, 10.471], ["N", 4.748, 0.167, 10.793], ["Ti", 3.808, 6.334, 10.833], ["Ti", 3.028, 1.386, 11.197], ["N", 2.228, 7.662, 11.3], ["Ti", 0.545, 8.868, 11.58], ["N", 1.341, 2.486, 11.611], ["N", -1.231, 10.033, 11.713], ["Ti", -0.32, 3.758, 11.746], ["Ti", 2.301, 11.203, 11.748], ["N", 3.109, 4.846, 11.798], ["N", 0.517, 4.846, 13.087], ["Ti", -0.291, 11.203, 13.137], ["Ti", 2.271, 3.758, 13.139], ["N", 1.36, 10.033, 13.172], ["N", 3.932, 2.486, 13.274], ["Ti", 3.137, 8.868, 13.305], ["N", -0.363, 7.662, 13.585], ["Ti", 0.436, 1.386, 13.688], ["Ti", 1.216, 6.334, 14.053], ["N", 2.157, 0.167, 14.092], ["N", 2.982, 5.204, 14.414], ["Ti", 2.132, 11.547, 14.465], ["Ti", -0.462, 4.07, 14.62], ["N", -1.271, 10.305, 14.633], ["Ti", 0.503, 9.111, 14.84], ["N", 1.292, 2.823, 14.872], ["N", 2.195, 7.957, 15.073], ["Ti", 3.013, 1.632, 15.122], ["Ti", 3.847, 6.755, 15.337], ["N", 4.768, 0.519, 15.445], ["N", 0.427, 5.602, 15.742], ["Ti", -0.455, 11.88, 15.824], ["Ti", 2.142, 4.347, 16.084], ["N", 1.309, 10.665, 16.092], ["Ti", 3.066, 9.46, 16.31], ["N", 3.88, 3.199, 16.35], ["N", -0.42, 8.292, 16.597], ["Ti", 0.418, 2.009, 16.614], ["Ti", 1.298, 7.138, 16.896], ["N", 2.159, 0.845, 16.929], ["N", 3.021, 5.939, 17.185], ["Ti", 2.171, 12.243, 17.222], ["Ti", -0.419, 4.776, 17.485], ["N", -1.297, 11.026, 17.529], ["Ti", 0.451, 9.853, 17.793], ["N", 1.28, 3.552, 17.813], ["N", 2.168, 8.657, 18.073], ["Ti", 3.023, 2.389, 18.085], ["Ti", 3.889, 7.468, 18.375], ["N", 4.752, 1.192, 18.386], ["N", 0.438, 6.298, 18.653], ["Ti", 1.3, 0.0, 18.685], ["N", 1.302, 11.396, 18.961], ["Ti", 2.157, 5.111, 18.964], ["N", 3.888, 3.927, 19.242], ["Ti", 3.025, 10.201, 19.247], ["N", -0.425, 9.021, 19.529], ["Ti", 0.434, 2.736, 19.535], ["N", 2.163, 1.55, 19.831], ["Ti", 1.299, 7.826, 19.825], ["N", 3.027, 6.649, 20.117], ["Ti", 3.883, 0.357, 20.135], ["N", -1.294, 11.749, 20.413], ["Ti", -0.436, 5.46, 20.408], ["N", 1.295, 4.277, 20.703], ["Ti", 0.434, 10.559, 20.712], ["N", 2.16, 9.371, 20.993], ["Ti", 3.019, 3.085, 21.002], ["N", 4.752, 1.901, 21.282], ["Ti", 3.89, 8.192, 21.269], ["N", 0.431, 7.002, 21.57], ["Ti", 1.3, 0.716, 21.568]], "upper_crystal": {"fills_the_heights_above_A": 21.716, "vectors_A": [[-5.1833, 0.0, 0.0], [1.7278, -12.5784, 0.0], [0.8639, 5.1026, 0.2907]], "atoms_A": [["Ti", 0.432, 9.849, 17.792], ["N", 0.432, 6.289, 18.664]]}}, "notes_on_the_results": {"doubts": ["In the transmission's longer slab r²SCAN leaves a force of 0.15 eV/Å on a relaxed atom."]}, "run_times": ["r²SCAN relaxation between two leads, in our DFT code (220 atoms): 22 s on one H100.", "r²SCAN transmission in our DFT code (332 atoms): 265 s on one H100.", "PBEsol transmission in our DFT code (332 atoms): 282 s on one H100.", "LAK transmission in our DFT code (332 atoms): 262 s on one H100."]}